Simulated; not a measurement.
{"formula": "YScZr2Sb2", "space_group": "I4mm", "property": "orbital make-up of the electronic states", "method": {"name": "r²SCAN, with Löwdin's projections of the states", "program": "our DFT code", "known_error": "In our tests on 61 crystals, our DFT code and VASP agreed within 0.05 eV on a centre and 1 point on a share nine times in ten, but another choice of orbitals often changes a share by 10 to 60% of itself, and typically moves a centre by 0.1 eV, or by 0.3 for an early metal's d and 0.7 for a metal's p."}, "notes": ["Our DFT code projects the states on free atoms' orbitals, made orthogonal by Löwdin's method, and our own script averages over energy, so counts and shares are approximate.", "The values leave out spin–orbit coupling."], "caution": "The crystal's structure or ground state is in some doubt; see the notes after the results.", "structure": {"cell": {"a": 4.227, "c": 16.346}, "sites": [["Y", "2a", 0, 0, 0], ["Sc", "2a", 0, 0, 0.3509], ["Zr", "4b", 0, 0.5, 0.1796], ["Sb", "2a", 0, 0, 0.5422], ["Sb", "2a", 0, 0, 0.814]], "relaxed_in": "r²SCAN", "starting_structure": "a calculated one from the Open Quantum Materials Database"}, "values": {"filled_shells": null, "shares_at_the_fermi_level_percent": null}, "ground_state": {"method": "r²SCAN", "program": "our DFT code", "energy_above_hull_meV_per_atom": 25, "magnetic_order": "ferromagnetic"}, "notes_on_the_results": {"notes": ["A run for this analysis departs from the ground state's: a moment differs by 0.17 μB. So one of the two isn't converged, or they are in different states. For that reason its figures, which follow, don't count as the crystal's values. Filled states per atom, of the shells that this analysis covers, with their centre, and in brackets their mean energies around the 10% and the 90% mark: Y 4d, 2.3 electrons at −2.10 eV (−6.83 to −0.22); Sc 3d, 1.9 electrons at −1.49 eV (−4.95 to −0.15); Zr 4d, 3.2 electrons at −1.53 eV (−4.44 to −0.28); Sb 5s, 1.5 electrons at −10.05 eV (−10.53 to −8.84); Sb 5p, 3.8 electrons at −3.36 eV (−4.68 to −2.08). Energies are from the Fermi level, and states are counted down to −17 eV. A shell may have gaps between its marks, and a little weight in a distant band can pull either one far out. The d shells of Y and Sc are wide enough to take in part of their neighbours' states, so their counts can be too high.", "A run for this analysis departs from the ground state's: a moment differs by 0.17 μB. So one of the two isn't converged, or they are in different states. For that reason its figures, which follow, don't count as the crystal's values. States at the Fermi level, per eV and per atom of each element: Y 4d 1.205, Sc 3d 1.485, Zr 4d 1.108, Sb 5s 0.010 and Sb 5p 0.084. So the states there are 21% Y 4d, 26% Sc 3d, 39% Zr 4d, 3% Sb 5p and 11% in other orbitals. The d shells of Y and Sc are wide enough to take in part of their neighbours' states, so their shares can be too high. All the states, of both spins, per eV and atom: 0.955 at the Fermi level. Below it they average 0.890 over 0.3 eV and 0.775 over 1.5 eV, and above it 0.852 and 0.645. Within 1.5 eV of the Fermi level, and averaged over about 0.1 eV, that density is highest (1.08) at −0.40 eV, and stays above half of that from −1.28 to +0.47 eV. It is lowest (0.38) at the lower end of that range.", "The remaining notes are on the crystal's structure and ground state.", "DFT often gives a metal weak moments that the real one lacks, so this one's may not be real."]}, "run_times": {"this_property": ["Our DFT code, r²SCAN single point with density of states, 2 runs (6 atoms, 16×16×16 k-mesh for the density of states, spin-polarised): 64 s (9×9×9 k-mesh) and 1.9 min (13×13×13 k-mesh) on 16 vCPUs (AMD EPYC)."]}}